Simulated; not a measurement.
{"formula": "Zr2Al", "space_group": "P6_3/mmc", "property": "barrier to an atom's migration", "of": {"atom": "Zr", "mechanism": "interstitial", "path": "the easiest"}, "method": {"name": "r²SCAN in a supercell, on paths from nudged elastic bands in the learned potential PET-MAD", "program": "The DFT code, with UPET 0.3.1 and ASE 3.30 for the paths", "known_error": "For self-interstitials in our tests, plain r²SCAN was within 0.06 eV of the measured barrier in four pure metals, and 0.8 eV above it in platinum."}, "notes": ["The barrier is the least energy, above the lowest form of one isolated interstitial, at which the hops that were found join into an endless path. The energy to make the interstitial, its binding to other defects, and zero-point motion are left out.", "The supercell has 48 atoms and repeats every 9.8 Å, with the crystal's lattice held. The interstitial is neutral, since the crystal is a metal.", "The potential's own figures, the hops' lengths and the size corrections come from structures that the learned potential PET-MAD relaxed and DFT didn't. The potential was trained on r²SCAN.", "Each energy has its own size correction, for the strain between the defect and its periodic copies, which the potential finds in a cell of 288 atoms.", "An element's sites are numbered in the order in which the structure lists them.", "The search follows a limited number of forms and hops, and can miss a lower path.", "Fixed settings of the search for hops, unless a run says otherwise: BFGS relaxes the defect's forms to 0.015 eV/Å or for 150 steps, whichever comes first. Each hop is first relaxed halfway along, in up to 5 of the roomiest ways past the atoms in between. Only hops that may bear on a barrier, and a few more, get a band, by one of those ways. Another way gets one only if its middle lies below that band's top, so a lower way can be missed. A band starts with 5 to 9 images between its ends, and has springs of 1 eV/Å² and the improved tangent. FIRE moves it to 0.3 eV/Å or for 25 steps, and then, with its top image climbing and looser limits for the others, to 0.04 eV/Å or for 80 steps. A band that passes a resting place is split there. A top image that hasn't settled is then moved on its own, by BFGS. A hop is given up if its ends relax to other places, if over 0.12 eV/Å is left on its top image, or if an atom jumps over 2.2 Å between images. In a larger cell BFGS relaxes each form and saddle to 0.01 eV/Å or for 110 steps, with a saddle kept from moving along its unstable mode, or along its band if none is found. It counts as lost there if its fastest atom's distance to one of its 4 nearest neighbours changes by over 0.3 Å. Any band still running 120 minutes into the search is stopped, and so is any relaxation at 180 minutes.", "Fixed settings of the denser bands in PET-MAD: up to 12 hops that still have no saddle, and may decide the easiest path or the barrier that was asked for, get such bands from two starts, and keep the lower. Those have 7 to 35 images between their ends, whatever number the run has set, and springs of 5 eV/Å². FIRE moves them whole for up to 250 steps, and only then do their top images climb, by BFGS. They are given up 220 minutes into the search, and in this potential the search's other two limits on time are 180 minutes longer than usual.", "Fixed settings of DFT's correction of a hop: it takes up to 10 quasi-Newton steps, which start from the potential's force constants and move no atom over 0.2 Å. They end once the next is predicted to change the energy by under 0.02 eV, or 0.06 after the last that is allowed, and that change is added. A saddle whose first forces reach 0.15 eV/Å (rms) is also tested by a step off it, if any step is left."], "caution": "Some of these results are doubtful; see the notes after them.", "structure": {"cell": {"a": 4.899, "c": 5.937}, "sites": [["Zr", "2a", 0, 0, 0], ["Zr", "2c", "1/3", "2/3", 0.25], ["Al", "2d", "1/3", "2/3", 0.75]], "relaxed_in": "r²SCAN", "starting_structure": "a calculated one from the Materials Project"}, "values": {"barrier_eV": 0.14, "path_crosses_the_crystal": "in all three directions", "hops_calculated_in_DFT": [{"between": "form A and form A", "atoms_move_by_Å": [1.71, 1.71], "saddle_above_the_lowest_form_eV": 0.14}], "energy_above_the_lowest_form_eV": {"form B": 0.0, "form A": 0.01}, "neighbours_of_the_atom_that_moves_farthest": {"at_the_limiting_saddle": "2 Zr at 2.38 to 2.64 Å and 3 Al at 2.55 to 2.91 Å", "nearest_other_atom_there": "Zr at 3.07 Å"}, "size_correction_in_the_barrier_eV": -0.07, "by_the_learned_potential_alone": {"barrier_eV": 0.15, "energies_along_the_limiting_hop_without_size_correction_eV": [0.0, 0.08, 0.18, 0.21, 0.17, 0.08, 0.02], "limiting_hop_bows_by_Å": 0.0}}, "ground_state": {"method": "r²SCAN", "program": "dft", "energy_above_hull_meV_per_atom": 11, "magnetic_order": "none"}, "notes_on_the_results": {"notes": ["As the potential relaxes it, without DFT, the interstitial can rest in several forms. Form A is at (0.19, 0.38, 0.04), with 2 Zr at 2.37 to 2.47 Å and 3 Al at 2.56 to 2.79 Å. Form B, which is 0.02 eV higher, is a pair of Zr atoms 2.46 Å apart, in place of one on a site of Zr1. Form C, which is 0.95 eV higher, is a pair of Zr atoms 2.31 Å apart, in place of one on a site of Zr2.", "The potential's figures are counted from its own lowest form, which it puts 0.02 eV below the one that is lowest in r²SCAN.", "The path also needs 1 other kind of hop, with a lower saddle, which this calculation left to the potential.", "On the potential's interstitial and saddle, r²SCAN found forces of 0.14 eV/Å (rms). Relaxing them in r²SCAN moved atoms by up to 0.11 Å. That took 1 step for the interstitial and 1 step for the saddle.", "Of 15 candidate hops, the potential has a finished band for 10. The search dropped 3 of the 15 beforehand, for lying over about 5 eV halfway or for sliding to another resting place. With no correction for the cell's size, it has the limiting hop's top at 0.21 eV. The lowest hops that this calculation left to the potential are one from form B to form A, of 1.24 Å, with its top at 0.01 eV; one from form B to form A, in which 2 atoms move together, by 1.56 and 1.21 Å, at 0.18 eV; one from form B to form B, in which the interstitial only turns in place, 2 atoms moving by 1.30 and 1.30 Å, at 0.18 eV. Those with no finished band include one from form A to form A, in which 2 atoms move, by 1.71 and 1.71 Å, whose roughly relaxed middle lies at 0.98 eV.", "In the supercell the potential has 0.21 eV for the saddle that limits its own easiest path, and on the same structures, with no atom moved, a second potential, PET-OMat, has 0.21 eV.", "The remaining notes are on the crystal's structure and ground state.", "Learned potentials relaxed some other structures of this formula and put them higher, and DFT didn't calculate them, so one may still be lower."]}, "run_times": {"this_property": ["The learned potential PET-MAD, relaxations and nudged elastic bands for an interstitial's hops, then single points of the smaller cell in PET-OMat (49 atoms, at least 10 paths, minima and saddles relaxed again with 289 atoms): 20 min on 16 vCPUs (AMD EPYC).", "The learned potential PET-MAD, finite-difference Hessian to precondition DFT's steps, 3 runs (49 atoms): 46 to 49 s each on 4 vCPUs (AMD EPYC), summing to 2.4 min.", "r²SCAN single point, 6 runs (49 atoms, 100 k-points): 51 s to 1.9 min each on 16 vCPUs, summing to 7.9 min.", "Together these used 7.7 vCPU-hours."]}}